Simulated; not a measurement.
{"step": "MoO(NH3)Cl4* → MoOCl4* + NH3*", "face": "β-Mo₂N(001)", "about": "Part of a network of reactions for the thermal atomic layer deposition of Mo2N on itself. In rev-vdW-DF2 it had the lowest surface energy of 12 endings with the film's own formula, of 8 low-index faces that aren't polar, each in its smallest cell. In rev-vdW-DF2's tests of this slab with Cl, CO and an adatom, a finer k-mesh than the energies' moved an energy of adsorption by up to 0.03 eV (1.3%), a wider cell (where the site was the same) by 0.01 eV (0.4%), and more held layers by 0.01 eV (0.6%), where the percentages are of those energies' mean size. In rev-vdW-DF2 3.5% of the bulk crystal's phonon modes are imaginary, down to 125i cm⁻¹, so it may distort, though this slab didn't. By that functional's static energies this ending would take up more N wherever the film is stable, so a lone fragment here binds to a face that would probably be partly covered. Vibrations are taken on a rigid slab, so by the reduced mass the stretch of a bond to one of its N, other than H's, can be a quarter or more too low. The film is taken to be this form of the crystal, though it may grow in another, or be amorphous.", "method": "Plane-wave PAW DFT in our DFT code. rev-vdW-DF2 made the structures and vibrations, from starts that learned potentials proposed, and r²SCAN+rVV10, optB88-vdW and RPBE are single points on those structures. optB88-vdW is close kin to rev-vdW-DF2, so their agreement shows little, and RPBE has no dispersion, so it binds large fragments too weakly. A star marks what is adsorbed. Each fragment is alone in its cell on a clean face, where a film that grows is crowded and rough. Energies are electronic, with no zero-point energy unless they say so. The slab is Mo72N36, with its lowest 72 atoms held, in a cell of 1.08 nm² by 27.5 Å, with a dipole correction. Its k-mesh is 2×2 shifted for structures and 3×3 shifted for energies, which are extrapolated from a Gaussian smearing of 0.2 eV. Each energy had a search for lower electronic states. rev-vdW-DF2's also tested for a magnet, and the other methods have spin only where it found one. Wavenumbers are with the slab held still, so by the reduced mass the stretch of a bond to one of its atoms is too low, by up to about half where that atom is much the lighter. Reactants and products are each at their lowest found, and apart, from runs that aren't among those timed here. For a metal complex that any cycle doses, a whole silane, H2, O2, O3 and N2O, that is only among the forms in which it lands from the gas. Atoms count as bonded within 1.22 times the sum of their covalent radii plus 0.1 Å, and hollows of different stacking aren't told apart.", "search": "The learned potential PET-MAD began 36 scans and 80 guesses with the bonds half made, and refined the lowest. Another learned potential climbed from 32 copies of the lowest tops. DFT tried 1 of the lowest paths, and a lower one may exist. Moves between sites and conformers are taken to be faster than the step. One calculator jumped between all these structures, which is the likely cause of any warning on its trajectory's energy.", "known_errors": ["Against 15 barriers of small molecules on Ru, Rh, Ir and NiAl, derived from measurements (three are those of functionals that match molecular beams, one of them RPBE), the mean absolute error was 0.41 eV (46% of the mean size) in rev-vdW-DF2, 0.50 (55%) in r²SCAN+rVV10, 0.35 (39%) in optB88-vdW and 0.16 (18%) in RPBE. On average rev-vdW-DF2 put the 7 from the gas 0.56 eV (77%) too low, the 5 splittings on the surface 0.29 eV (31%) too low and the 3 recombinations 0.28 eV (22%) too high. In rev-vdW-DF2, 29 differences between them of over 0.2 eV (0.87 on average) were 58% off, and 86% had the right sign. So rev-vdW-DF2 missed our pass mark (0.2 eV and 25%, with differences under 50% off and 85% right in sign). RPBE met it. Trends between faces are barely tested. No measured case had a halogen, a precursor or a large ligand, or was on Mo or a silicide.", "In all 26 whole reactions that were checked against tabulated enthalpies (of metal halides, carbonyls and RuO₄), all four methods put the way from the gaseous precursor to the film too far uphill, by a mean 1.6 to 1.9 eV a molecule (47% to 57% of the mean size). Their spread doesn't show this error, and how it's shared among the steps is unknown.", "A random 162 steps were searched again on PET-MAD alone, about three times as hard and from another seed. In rev-vdW-DF2 its top was over 0.1 eV lower (about 14% of a typical barrier) in 24, and that much higher in 11. Only 10 of the lower ones were converged saddles that lead to the products, and those were at most 0.5 eV lower.", "As a test of the program alone, VASP made r²SCAN+rVV10 single points on the same structures for 1099 steps of smaller fragments without spin. Its barriers differed from our DFT code's by a mean 0.004 eV (0.6% of their mean size), and by at most 0.03."], "outcome": "On the lowest proposed path DFT couldn't converge this step's saddle, so the barrier is only an estimate, which may be too high or too low. The top is no stationary point: DFT relaxed it with its reacting coordinates held where PET-MAD's path was highest, and with springs on any other bond within the adsorbate that was about to part. ", "reaction_energy_eV": {"rev-vdW-DF2": -1.54, "r²SCAN+rVV10": -1.55, "optB88-vdW": -1.37, "RPBE": -1.52, "range": "0.18 eV, 12% of their mean size (0.18 eV without RPBE)", "signs": "agree"}, "in_rev-vdW-DF2": {"apart": {"MoO(NH3)Cl4*": "Mo to 1 Mo; Cl to 1 Mo (×3); O to 2 Mo", "MoOCl4*": "Mo to 4 Mo; Cl to 1 Mo (×3); O to 1 Mo", "NH3*": "N to 1 Mo"}, "at_the_top": {"bonds_to_the_slab_Å": {"Mo1–Mo(s)": [2.45, 2.88, 3.24], "Cl2–Mo(s)": [2.51], "Cl3–Mo(s)": [2.51, 2.56], "Cl4–Mo(s)": [2.44], "O10–Mo(s)": [2.01, 2.2]}, "own_bonds_Å": {"Mo1–Cl2": 2.56, "Mo1–Cl3": 2.86, "Mo1–Cl4": 2.44, "Mo1–Cl5": 2.36, "Mo1–O10": 1.88}, "bader_charge_e": -1.82, "bader_charges_e": {"Mo1": 1.38, "Cl2": -0.56, "Cl3": -0.58, "Cl4": -0.53, "Cl5": -0.55, "N6": -1.01, "O10": -0.99}, "work_function_eV": {"clean": 4.15, "with_it": 4.9}, "d_band_centre_of_the_bonded_atoms_when_clean_eV": -0.31, "largest_move_of_a_slab_atom_Å": 0.36, "wavenumbers_cm-1": "28i 27 39 60 69 80 91 100 113 118 132 148 162 167 172 224 241 245 250 282 306 338 385 630 1036 1612 1620 3349 3461 3477", "structure_Å": "Mo1 0.00 0.00 1.92; Cl2 -1.88 1.73 2.10; Cl3 1.64 2.34 1.77; Cl4 1.25 -2.07 2.23; Cl5 0.58 0.46 4.16; N6 -1.92 -1.96 4.27; H7 -1.23 -1.34 4.69; H8 -1.89 -2.83 4.80; H9 -2.84 -1.54 4.44; O10 -1.43 -1.03 1.27; Mo(s) 1.07 0.76 -0.15; Mo(s) -1.92 0.59 -0.14; Mo(s) 1.08 -2.21 -0.20; Mo(s) 1.17 3.76 -0.25; Mo(s) -1.90 -2.22 -0.29"}}, "notes": ["Past the top further bonds part, to give MoOCl3* + NH3* + Cl*, so the path doesn't end at the equation's products, and any backward rate follows only from detailed balance."], "doubts": ["Some of these results are doubtful; see the notes after them."], "notes_on_the_results": {"doubts": ["NH3* had the program's warning on its electronic state: density in vacuum."]}, "run_times": ["a search for a fragment's poses with the learned potential PET-MAD (118 atoms): 3,058 s on 16 vCPUs (Intel Xeon).", "a search for a step's saddles with the learned potential PET-MAD (118 atoms): 6,420 s on 16 vCPUs (Intel Xeon).", "rev-vdW-DF2 search for a saddle and its ends in our DFT code, with the learned potential PET-MAD choosing the steps (118 atoms): 3,307 s on 16 vCPUs (AMD EPYC).", "rev-vdW-DF2 relaxation of a slab in our DFT code (108 atoms): 56 s on 16 vCPUs (AMD EPYC).", "rev-vdW-DF2 single point on a slab in our DFT code, with a search for lower electronic states, 3 runs (108 to 118 atoms): 31 to 1,487 s each on 16 vCPUs (AMD EPYC, Intel Xeon).", "r²SCAN+rVV10 single point on a slab in our DFT code, with a search for lower electronic states, 2 runs (108 to 118 atoms): 227 to 230 s each on 16 vCPUs (AMD EPYC).", "optB88-vdW single point on a slab in our DFT code, with a search for lower electronic states, 2 runs (108 to 118 atoms): 95 to 301 s each on 16 vCPUs (Intel Xeon).", "RPBE single point on a slab in our DFT code, with a search for lower electronic states, 2 runs (108 to 118 atoms): 114 to 122 s each on 16 vCPUs (AMD EPYC, Intel Xeon).", "searches for saddles and their ends with a learned potential, and not DFT (118 atoms): 66 s on one shared H100.", "rev-vdW-DF2 force constants of an adsorbate by finite differences in our DFT code, 2 runs (118 atoms): 614 to 622 s each on 16 vCPUs (AMD EPYC)."]}